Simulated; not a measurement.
{"formula": "Cu2FeSiSe4", "space_group": "I-42m", "property": "surface energy and band edges", "of": {"face": "(1 1 0)", "terminations": ["half a plane of Se, with 2 Cu at 0.09 Å beneath it as cut", "half a plane of Se, with FeSiSe2 at 1.88 Å beneath it as cut"]}, "method": {"name": "r²SCAN on a slab", "program": "dft"}, "notes": ["The cut leaves half of one plane on each side, and a face that ends in a whole plane can have very different values.", "The cut breaks 7.0 Cu–Se (2.40 Å), 3.5 Fe–Se (2.46 Å) and 1.2 Si–Se (2.31 Å) bonds per nm², for the two new faces together.", "The slab's two sides differ, so its energy and stress are their means, and any pair of numbers is in the order of the terminations.", "The slab is bare and stoichiometric. A learned potential (PET-OMat) chose its cut.", "The remaining notes are on the crystal's structure and ground state.", "r²SCAN can choose the wrong magnetic order, or give one to a crystal that really has none."], "caution": "Some of these results are doubtful; see the notes after them.", "values": {"mean_surface_energy_J_per_m2": null, "ionisation_energy_eV": null, "electron_affinity_eV": null}, "structure": {"cell": {"a": 5.563, "c": 10.885}, "sites": [["Cu", "4d", 0, 0.5, 0.25], ["Fe", "2a", 0, 0, 0], ["Si", "2b", 0, 0, 0.5], ["Se", "8i", 0.2384, 0.2384, 0.3758]], "relaxed_in": "r²SCAN", "starting_structure": "a calculated one from the Materials Project", "slab": {"atoms": 80, "thickness_A": 19.7, "surface_cell": {"a": 6.72, "b": 13.0, "gamma": 78.9}}}, "ground_state": {"method": "r²SCAN", "program": "dft", "energy_above_hull_meV_per_atom": 19, "magnetic_order": "antiferromagnetic"}, "notes_on_the_results": {"notes": ["As cut, the slab has an electric field inside, from a polar cut or from charge that passes between its sides, and it wasn't relaxed. Another termination of this face needn't have one. Such a field tilts a slab's levels, and makes its energy depend on its thickness. So its figures are unreliable, and none is given as a value.", "The remaining notes are on the crystal's structure and ground state.", "Without a U, the gap in r²SCAN of a compound with moments on an open d shell can be several times too narrow."], "on_the_method": {"known_error": "None applies, since it gives no value."}}, "run_times": {"this_property": ["The learned potential PET-OMat, first guess at the structure, which DFT may not use (16 atoms): 11 s on 4 vCPUs (Intel Xeon).", "The learned potential PET-OMat, screening and relaxations of candidate slabs, 4 runs: from 42 s (at most 96 atoms, 1 face) to 7.2 min (at most 96 atoms, 12 faces) on 16 vCPUs, summing to 13 min.", "r²SCAN relaxation in a fixed cell, 6 runs (8 k-points, spin-polarised, cell with vacuum): from 44 s (32 atoms, 4 steps) to 6.5 min (64 atoms, 7 steps) on 16 vCPUs (AMD EPYC), summing to 21 min.", "r²SCAN single point, 15 runs (spin-polarised): from 22 s (32 atoms, 6 k-points, cell with vacuum) to 22 min (80 atoms, 15 k-points, cell with vacuum) on 16 vCPUs (AMD EPYC), summing to 66 min.", "r²SCAN single point, 2 runs (80 atoms, 45 k-points, spin-polarised, cell with vacuum): 7.5 to 42 min each on 32 vCPUs.", "r²SCAN single point with band energies, 4 runs (spin-polarised): from 18 s (16 atoms, 64 k-points, bands at 1 k-point) to 16 min (96 atoms, 18 k-points, bands at 18 k-points, cell with vacuum) on 16 vCPUs (AMD EPYC), summing to 35 min.", "r²SCAN single point with band energies (16 atoms, 24 k-points, bands at 1 k-point, spin-polarised): 35 s on 4 vCPUs (AMD EPYC).", "HSE06 single point with band energies (16 atoms, 24 k-points, bands at 4 k-points, spin-polarised): 2.0 min on 16 vCPUs (AMD EPYC).", "HSE06 single point, unfinished, 2 runs (6 k-points, spin-polarised, cell with vacuum): 5.0 h (64 atoms) and 5.0 h (48 atoms) on 32 vCPUs (AMD EPYC).", "HSE06 single point (32 atoms, 6 k-points, spin-polarised, cell with vacuum): 66 min on 16 vCPUs (AMD EPYC).", "Together these used 401 vCPU-hours.", "These runs were for 4 cuts of its faces together."]}}